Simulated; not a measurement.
{"formula": "Sr3Pt4As4", "space_group": "Immm", "property": "plasma frequency and Fermi velocity", "method": {"name": "r²SCAN", "program": "The DFT code and BoltzTraP2 26.3.1", "known_error": "In our tests on 28 metals, its plasma frequencies missed the measured ones by 13% in the median and were mostly too high, most of all in the magnets Fe and FeSn, at 1.7 and 2.6 times the measured."}, "notes": ["BoltzTraP2 interpolated the bands from 1013 irreducible k-points. The sums over the Fermi surface are at 300 K, without spin–orbit coupling. The plasma frequency is Drude's, unscreened. All electrons are taken to have one mean free path λ, which isn't calculated. Correlations that make electrons heavier are left out."], "values": {"plasma_frequency_eV": 3.45, "rms_fermi_velocity_1e5_m_per_s": 6.02, "resistivity_times_mean_free_path_1e-16_ohm_m2": 26.7, "lowest_plasma_frequency_eV": 2.41, "highest_plasma_frequency_eV": 4.34, "resistivity_times_mean_free_path_along_best_axis_1e-16_ohm_m2": 19.0, "resistivity_times_mean_free_path_along_worst_axis_1e-16_ohm_m2": 52.3}, "structure": {"cell": {"a": 4.459, "b": 4.555, "c": 24.214}, "sites": [["Sr", "2a", 0, 0, 0], ["Sr", "4j", 0.5, 0, 0.1486], ["Pt", "4i", 0, 0, 0.4437], ["Pt", "4j", 0.5, 0, 0.2973], ["As", "4i", 0, 0, 0.2486], ["As", "4j", 0.5, 0, 0.4023]], "relaxed_in": "r²SCAN", "starting_structure": "a calculated one from the Alexandria database"}, "ground_state": {"method": "r²SCAN", "program": "dft", "energy_above_hull_meV_per_atom": 74, "magnetic_order": "none"}, "notes_on_the_results": {"notes": ["The plasma frequency is 4.34 eV along a, 3.33 along b and 2.41 along c, with a root mean square of 3.45. On their own k-mesh, these sums have 0.28 states per eV and atom at the Fermi level.", "The resistivity times λ is 19.0 × 10⁻¹⁶ Ω m² along a, 24.6 along b and 52.3 along c, with a harmonic mean of 26.7.", "The remaining notes are on the crystal's structure and ground state.", "Another structure of this formula, one from OQMD in space group Pmmm, lies 33 meV per atom below the crystal."]}, "run_times": {"this_property": ["r²SCAN single point with band energies, 7 runs (11 atoms, 200 k-points): from 19 s (bands at 398 k-points) to 40 s (bands at 320 k-points) on 16 vCPUs (Intel Xeon), summing to 3.2 min.", "BoltzTraP2, band interpolation and Boltzmann transport, 4 runs (11 atoms, 5 bands): from 4 s (67 irreducible k-points) to 9 s (1,013 irreducible k-points) on 4 vCPUs (AMD EPYC), summing to 23 s.", "Together these used 52 vCPU-minutes."]}}